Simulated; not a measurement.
{"material": "amorphous Al₇₆Mg₂₄ oxide", "family": "amorphous high-κ oxides", "design": {"base": "Al", "second": "Mg", "second_percent": 24, "third": null, "third_percent": 0, "fourth": null, "fourth_percent": 0, "nitrogen": 0}, "nominal_atomic_percent": {"Al": 31.93, "Mg": 10.08, "O": 57.98}, "method": "One cell of this glass, which learned potentials quenched from the melt and DFT then relaxed. One cell's values scatter about the glass's. Springs kept the hot anions from pairing. So fast a quench leaves more disorder than a real glass has, and the composition may really crystallise or unmix. VASP then calculated the cells in r²SCAN+rVV10 at one k-point, without spin. A cell counts as relaxed if no force is over 0.15 eV/Å. A learned potential proposes how the ions follow a strain or a field, and directions in which it slides are pinned. That can leave one cell's modulus a fifth too high. The moduli are Voigt's averages, an upper bound. Neighbours are counted within 1.32 times the cation's usual distance to its three nearest anions, and their means are over the cations. The mean bond length averages each kind of bond's median. The formation energy is from the elements' crystals and molecules, whose runs had their own cutoff and k-meshes, with no correction. The electrons' responses are plain r²SCAN's. The spectrum is of independent electrons on a finer mesh, with the empty bands raised by HSE06's shift. Tauc's line is fitted where α is 30,000 to 200,000 per cm, and no gap is given where it ends well below the cells' lowest transitions. The index is at 633 nm, from ε∞ in a finite field, with that spectrum's dispersion.", "check_against_measurements": {"summary": "Against measurements on dense films and bulk glasses of oxides and oxynitrides, this method's mean error, and its root-mean-square error in a change, were: density 1% low and 5% (45 cases); Young's modulus 18% low and 21% (29 cases); index 1% high and 3% (34 cases); dielectric constant κ 3% low and 37% (76 cases); Tauc gap 13% low and 23% (31 cases, and 1 with no value). Over amorphous materials of all sorts, they were 1% high and 2% for 50 bond lengths, and 1% high and 13% for 53 coordination numbers. No formation energy or thermal conductivity was compared.", "properties": {"density": {"bar": "met", "least_change_taken_as_resolved": "12%"}, "Young's modulus": {"bar": "missed, with an error in a change of 21% (23% among films), against a bar of 11% and 64% for predicting no change", "least_change_taken_as_resolved": "26%"}, "refractive index": {"bar": "missed, with an error in a change of 4.1% among films, against a bar of 3.5% and 19% for predicting no change", "least_change_taken_as_resolved": "7%"}, "dielectric constant κ": {"bar": "missed, with an error in a change of 37% (45% among films), against a bar of 15% and 90% for predicting no change", "least_change_taken_as_resolved": "57%"}, "Tauc gap": {"bar": "missed, with an error in a change of 23%, against a bar of 9% and 39% for predicting no change", "least_change_taken_as_resolved": "26%"}, "mean bond length": {"bar": "missed, with an error in a change of 2.7% among films, against a bar of 2% and 22% for predicting no change", "least_change_taken_as_resolved": "4%"}, "mean coordination number": {"bar": "missed, with an error in a change of 13% (15% among films), against a bar of 10% and 69% for predicting no change", "least_change_taken_as_resolved": "17%"}}}, "atoms_in_the_cell": {"Al": 32, "Mg": 10, "O": 58}, "density_g_per_cm3": 3.006, "youngs_modulus_gpa": 145.591, "mean_coordination": 4.429, "mean_bond_length_angstrom": 1.842, "formation_energy_ev_per_atom": -3.161, "static_dielectric_constant": 7.869, "refractive_index": 1.656, "tauc_gap_ev": 5.027, "bulk_modulus_gpa": 108.619, "shear_modulus_gpa": 57.023, "electronic_dielectric_constant": 2.698, "hse06_gap_between_levels_at_gamma_ev": 4.86, "failures": [], "structure_from_the_learned_potential": {"cubic_cell_side_angstrom": 10.401, "positions_angstrom": {"Al": [[2.794, 8.317, 2.479], [5.572, 3.641, 10.068], [5.201, 8.254, 7.217], [3.88, 2.392, 8.401], [6.216, 7.42, 2.01], [6.242, 2.682, 7.039], [2.886, 2.738, 2.61], [3.586, 4.473, 4.923], [3.849, 0.335, 0.562], [2.352, 8.875, 5.531], [7.956, 2.793, 1.014], [8.748, 8.3, 8.387], [5.134, 9.448, 4.279], [1.256, 6.109, 4.078], [6.43, 5.95, 8.205], [1.242, 1.455, 9.523], [7.422, 10.326, 6.094], [0.334, 6.645, 8.839], [3.414, 6.293, 7.397], [8.739, 0.238, 3.021], [9.743, 3.777, 9.062], [8.639, 5.08, 3.205], [3.956, 1.44, 5.27], [6.071, 5.078, 5.563], [2.227, 4.39, 9.378], [1.134, 3.726, 6.533], [9.645, 9.519, 0.285], [0.144, 2.542, 3.894], [6.485, 9.757, 10.015], [1.132, 0.8, 6.468], [3.233, 5.617, 1.586], [10.025, 8.251, 5.929]], "Mg": [[1.174, 0.315, 2.073], [7.262, 7.471, 4.922], [7.997, 5.945, 0.154], [8.441, 4.044, 5.918], [5.653, 4.786, 2.356], [4.716, 7.789, 10.167], [9.959, 7.978, 2.925], [6.665, 1.851, 3.752], [8.77, 1.069, 8.445], [0.394, 4.546, 1.305]], "O": [[1.2, 3.25, 2.657], [6.096, 8.246, 3.505], [3.009, 1.127, 9.463], [1.172, 8.83, 2.35], [6.453, 3.189, 5.222], [10.123, 8.119, 9.712], [4.553, 2.075, 6.754], [5.699, 2.488, 8.77], [7.745, 0.32, 4.449], [9.952, 3.984, 7.306], [9.809, 5.407, 9.732], [4.708, 6.691, 8.529], [3.446, 7.948, 6.673], [3.447, 8.904, 4.045], [7.925, 1.528, 2.184], [6.476, 5.068, 9.754], [9.266, 3.653, 4.207], [4.754, 6.491, 1.409], [0.82, 2.277, 5.546], [10.24, 5.973, 3.01], [0.727, 9.583, 6.096], [0.879, 3.216, 9.901], [10.328, 0.89, 3.406], [7.372, 6.091, 2.155], [5.862, 9.389, 5.942], [2.92, 1.18, 1.836], [1.89, 5.869, 8.267], [7.67, 5.535, 4.723], [2.301, 3.242, 7.77], [4.166, 4.98, 6.496], [5.039, 0.77, 4.071], [6.271, 3.301, 1.247], [6.173, 6.835, 6.496], [3.35, 2.809, 4.347], [2.542, 6.536, 2.914], [0.397, 0.442, 0.278], [3.557, 8.977, 0.979], [1.172, 7.505, 5.087], [6.486, 8.295, 0.583], [8.971, 9.304, 1.879], [2.785, 0.311, 5.917], [7.646, 7.066, 8.837], [0.365, 1.117, 8.034], [8.589, 2.62, 9.716], [7.508, 1.419, 7.021], [8.256, 9.883, 9.539], [3.802, 4.058, 2.025], [1.962, 5.459, 0.425], [4.97, 5.224, 4.141], [6.863, 4.473, 7.188], [3.843, 3.803, 9.66], [5.542, 0.548, 0.421], [9.952, 7.239, 7.387], [8.887, 4.174, 1.59], [1.803, 4.834, 5.206], [8.991, 8.152, 4.552], [8.564, 9.291, 6.933], [5.476, 9.176, 8.683]]}}, "structure_relaxed_by_dft": {"cubic_cell_side_angstrom": 10.396, "positions_angstrom": {"Al": [[2.79, 8.309, 2.477], [5.565, 3.628, 10.073], [5.2, 8.257, 7.217], [3.879, 2.387, 8.397], [6.22, 7.422, 2.01], [6.231, 2.681, 7.035], [2.888, 2.738, 2.604], [3.584, 4.48, 4.916], [3.845, 0.334, 0.558], [2.352, 8.87, 5.535], [7.957, 2.789, 1.014], [8.742, 8.293, 8.382], [5.13, 9.443, 4.276], [1.258, 6.109, 4.072], [6.43, 5.944, 8.205], [1.238, 1.454, 9.52], [7.414, 10.326, 6.093], [0.33, 6.641, 8.834], [3.411, 6.296, 7.395], [8.732, 0.23, 3.027], [9.733, 3.773, 9.054], [8.643, 5.075, 3.205], [3.954, 1.446, 5.256], [6.065, 5.079, 5.562], [2.227, 4.383, 9.369], [1.132, 3.722, 6.525], [9.641, 9.512, 0.286], [0.146, 2.538, 3.894], [6.483, 9.761, 10.016], [1.134, 0.798, 6.467], [3.239, 5.612, 1.581], [10.023, 8.247, 5.927]], "Mg": [[1.175, 0.311, 2.072], [7.263, 7.461, 4.918], [7.99, 5.94, 0.156], [8.428, 4.027, 5.913], [5.655, 4.79, 2.364], [4.723, 7.788, 10.155], [9.951, 7.969, 2.919], [6.656, 1.853, 3.733], [8.764, 1.068, 8.436], [0.394, 4.538, 1.3]], "O": [[1.199, 3.244, 2.65], [6.098, 8.244, 3.507], [3.003, 1.118, 9.455], [1.167, 8.825, 2.348], [6.438, 3.186, 5.215], [10.123, 8.118, 9.704], [4.543, 2.071, 6.749], [5.697, 2.487, 8.763], [7.733, 0.326, 4.448], [9.945, 3.981, 7.299], [9.806, 5.401, 9.731], [4.713, 6.688, 8.523], [3.443, 7.952, 6.681], [3.444, 8.891, 4.043], [7.936, 1.523, 2.179], [6.469, 5.058, 9.754], [9.263, 3.648, 4.205], [4.759, 6.492, 1.41], [0.821, 2.273, 5.543], [10.238, 5.97, 3.008], [0.736, 9.565, 6.137], [0.875, 3.213, 9.892], [10.323, 0.882, 3.409], [7.382, 6.098, 2.154], [5.854, 9.393, 5.939], [2.919, 1.178, 1.833], [1.893, 5.878, 8.277], [7.669, 5.53, 4.718], [2.301, 3.254, 7.767], [4.166, 4.984, 6.491], [5.036, 0.769, 4.062], [6.273, 3.301, 1.26], [6.172, 6.837, 6.492], [3.352, 2.818, 4.338], [2.541, 6.528, 2.908], [0.395, 0.441, 0.281], [3.549, 8.972, 0.971], [1.171, 7.507, 5.076], [6.481, 8.302, 0.586], [8.959, 9.297, 1.878], [2.778, 0.311, 5.885], [7.646, 7.056, 8.837], [0.359, 1.126, 8.03], [8.584, 2.614, 9.71], [7.508, 1.427, 7.014], [8.254, 9.877, 9.536], [3.811, 4.056, 2.025], [1.963, 5.444, 0.428], [4.969, 5.236, 4.141], [6.855, 4.471, 7.183], [3.837, 3.786, 9.664], [5.538, 0.556, 0.429], [9.943, 7.23, 7.379], [8.885, 4.171, 1.589], [1.795, 4.831, 5.202], [8.987, 8.154, 4.549], [8.553, 9.287, 6.932], [5.481, 9.174, 8.682]]}}, "run_times": ["melt and quench on the learned potential PET-MAD-S 1.6 (with VASP's single points, to correct its pressure), 6 runs (100 atoms): 4,317 to 8,632 s each on 4 vCPUs (AMD EPYC).", "r²SCAN+rVV10 relaxation in VASP, 6 runs (100 atoms): 164 to 1,147 s each on 16 vCPUs (AMD EPYC, Intel Xeon).", "r²SCAN response to a field in VASP, 4 runs (100 atoms): 485 to 957 s each on 16 vCPUs (AMD EPYC, Intel Xeon).", "r²SCAN+rVV10 force constants in VASP, 4 runs (100 atoms): 424 to 649 s each on 16 vCPUs (AMD EPYC).", "r²SCAN+rVV10 elastic constants in VASP, with no result: 696 s on 16 vCPUs (Intel Xeon).", "HSE06 levels in VASP, 4 runs (100 atoms): 106 to 135 s each on 16 vCPUs (AMD EPYC).", "r²SCAN optical spectrum in VASP, 4 runs (100 atoms): 302 to 706 s each on 16 vCPUs (AMD EPYC, Intel Xeon).", "r²SCAN+rVV10 elastic constants in VASP, 5 runs (100 atoms): 629 to 870 s each on 16 vCPUs (AMD EPYC, Intel Xeon)."]}